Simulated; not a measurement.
{"formula": "V3Cr2Rh", "space_group": "P4/mmm", "property": "relaxed structure and formation energy", "method": {"name": "r²SCAN", "program": "dft", "known_error": "On magnetic metals in our tests, it missed measured formation enthalpies by 0.08 eV per atom and volumes by 2% on average. Its competing phases and elements may have used any of our builds. Put on one zero, their energies agreed within 0.13 meV per atom in nine of ten, but about one magnetic run in fifty ended in another state."}, "notes": ["A learned potential took the relaxation's first steps, and DFT finished it. No distortion of lower symmetry was looked for, except any that an order of spins or orbitals brings, so the crystal may be unstable against one.", "The hull is built from a list of measured and predicted phases of these elements, in the same method. Most of those were relaxed by a learned potential and then loosely by DFT, which in a few left the potential's cell as it was.", "In our tests the cohesive energies of 22 transition metals missed by 0.4 eV per atom on average, and a compound carries its elements' errors in proportion.", "The states at the Fermi level are averaged over about 0.1 eV.", "A label such as V1 counts that element's sites, in the structure's order.", "The formation energy is relative to bcc V, antiferromagnetic bcc Cr and fcc Rh.", "Our list of phases has no other structure of this formula, so none was compared.", "r²SCAN puts the magnetic metals Cr, Fe and Co too low in energy beside many of their compounds, so one that has been made can seem unstable, most of all where that element is among its competing phases. In our tests, the formation energies of CoSb, Co₂P, Zr₂Co, HfCo₂, FeGe, FeSi and Cr₃Si lay about 0.1 to 0.2 eV per atom above measured ones, but those of Pt's alloys with Cr or Fe (CrPt₃, FePt, FePt₃ and Fe₃Pt) lay about as far below.", "r²SCAN can give a metal moments that are too large, or that the real one lacks, and can choose the wrong order."], "structure": {"cell": {"a": 2.95, "c": 8.962}, "sites": [["V", "1a", 0, 0, 0], ["V", "2g", 0, 0, 0.3225], ["Cr", "2h", 0.5, 0.5, 0.1652], ["Rh", "1d", 0.5, 0.5, 0.5]], "relaxed_in": "r²SCAN", "before_relaxation": {"source": "a calculated one from the Alexandria database", "space_group": "P4/mmm", "cell": {"a": 2.938, "c": 8.92}, "sites": [["V", "1a", 0, 0, 0], ["V", "2g", 0, 0, 0.3153], ["Cr", "2h", 0.5, 0.5, 0.1653], ["Rh", "1d", 0.5, 0.5, 0.5]]}}, "values": {"formation_energy_eV_per_atom": -0.173, "energy_above_hull_meV_per_atom": 71, "cohesive_energy_eV_per_atom": 4.58, "band_gap_eV": 0.0, "states_at_fermi_level_per_eV_per_atom": 0.84, "unenhanced_sommerfeld_coefficient_mJ_per_K2_per_mol_of_atoms": 1.97, "density_g_per_cm3": 7.66, "volume_Å3_per_atom": 13.0, "magnetic_order": "ferrimagnetic", "kind_of_order_is_decided_in_this_method": true, "net_moment_μB_per_formula_unit": 0.24, "dimensions_of_bonding": 3, "is_polar": false, "nearest_neighbours_Å": {"V–Cr": 2.52, "V–Rh": 2.62}, "neighbours": {"V1": "8 Cr at 2.56 Å and 6 V (2 at 2.89 and 4 at 2.95 Å)", "V2": "4 Cr at 2.52 Å, 4 Rh at 2.62 Å and 6 V (1 at 2.89, 4 at 2.95 and 1 at 3.18 Å)", "Cr": "8 V (4 at 2.52 and 4 at 2.56 Å), 5 Cr (4 at 2.95 and 1 at 2.96 Å) and 1 Rh at 3.00 Å", "Rh": "8 V at 2.62 Å, 4 Rh at 2.95 Å and 2 Cr at 3.00 Å"}, "lowest_mixture_of_other_formulas": [{"formula": "V3Rh", "space_group": "Pm-3n", "share_of_atoms": 0.667, "formation_energy_eV_per_atom": -0.365, "structure_is_from": "the Materials Project"}, {"formula": "Cr", "share_of_atoms": 0.333}], "energy_above_that_mixture_meV_per_atom": 71}, "run_times": {"relaxation_and_ground_state": ["The learned potential PET-OMat, first guess at the structure, which DFT may not use (6 atoms): 7 s on 4 vCPUs (AMD EPYC).", "r²SCAN single point, 2 runs (6 atoms, spin-polarised): 18 s (128 k-points) and 36 s (486 k-points, light settings) on 4 vCPUs (AMD EPYC).", "r²SCAN relaxation, 2 runs (6 atoms, 486 k-points, spin-polarised): 10 s (6 steps) and 27 s (9 steps) on 16 vCPUs (AMD EPYC).", "r²SCAN relaxation (6 atoms, 486 k-points, 6 steps): 13 s on 4 vCPUs (AMD EPYC).", "r²SCAN single point, 27 runs: from 8 s (6 atoms, 588 k-points, light settings) to 69 s (12 atoms, 400 k-points, spin-polarised, light settings) on 4 vCPUs (AMD EPYC), summing to 11 min.", "r²SCAN single point, 13 runs (12 atoms, spin-polarised, light settings): from 12 s (294 k-points) to 28 s (400 k-points) on 16 vCPUs (AMD EPYC), summing to 4.2 min.", "r²SCAN single point with band energies (6 atoms, 1,152 k-points, bands at 247 k-points, spin-polarised): 14 s on 16 vCPUs (AMD EPYC).", "Together these used 2.2 vCPU-hours."]}}